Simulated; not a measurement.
{"series": "Ions by the loss of OH2 from In(OH2)X2, in the gas", "what_changes": "the ligand X", "about": "These values are gathered from the members' own records, and the series may have further members that aren't given here. A pair of members is compared in the methods that have both. The methods disagree on it if two put it in opposite orders, each by more than any stated margin, and it's otherwise too close to tell if one is within that margin. Signs are counted likewise. A percentage is null where the mean size is within the margin. Agreement between methods doesn't show that they're right.", "quantities": [{"quantity": "the threshold at 0 K of dissociative ionisation, in eV", "methods_and_checks": ["A threshold is the least energy that an electron has to bring for the parts at rest, with no barrier or resonance calculated, and a negative one means that the step gives out energy. Single points in PySCF, in a triple-zeta basis with diffuse functions (quadruple zeta for CCSD(T)), on ωB97X-D3(BJ) structures, with a shared spin–orbit shift and, unless the value is vertical, zero-point energy. A member may never have been made. Each ion has the lowest form that any start reached. Other isomers weren't searched for, and may lie lower. The check that follows covers only the members that are marked as within it. On 16 measured thresholds of dissociative ionisation (of halomethanes, three hydrides and three carbonyls), ωB97M-V is off by a mean of 0.25 eV (2.1%), which passes the limit of 3% that was set beforehand, as do its trends."], "members": [{"member": "e⁻ + InH2(OH2) → InH2⁺ + H2O + 2 e⁻ (X = H)", "ωB97M-V": 7.01, "PBE0-D3(BJ)": 7.04, "r²SCAN-D4": 7.18, "B2GP-PLYP-D3(BJ)": 6.98, "CCSD(T)": 7.02}, {"member": "e⁻ + InMe2(OH2) → InMe2⁺ + H2O + 2 e⁻ (X = Me)", "ωB97M-V": 6.12, "PBE0-D3(BJ)": 6.08, "r²SCAN-D4": 6.22, "B2GP-PLYP-D3(BJ)": 6.06, "CCSD(T)": 6.14}, {"member": "e⁻ + InCl2(OH2) → InCl2⁺ + H2O + 2 e⁻ (X = Cl)", "ωB97M-V": 8.73, "PBE0-D3(BJ)": 8.73, "r²SCAN-D4": 8.9, "B2GP-PLYP-D3(BJ)": 8.72, "CCSD(T)": 8.73}], "agreement": {"margin": 0.05, "all methods": {"on_each_member's_sign": {"agree": 3, "disagree": 0}, "on_each_pair's_order": {"agree": 3, "disagree": 0}}, "PBE0-D3(BJ) against ωB97M-V": {"on_each_member's_sign": {"agree": 3, "disagree": 0}, "on_each_pair's_order": {"agree": 3, "disagree": 0}, "mean_difference": -0.00333, "mean_absolute_difference_as_percent_of_the_mean_size": 0.3, "mean_absolute_difference_in_changes_between_members_as_percent_of_their_mean_size": 2.7}, "r²SCAN-D4 against ωB97M-V": {"on_each_member's_sign": {"agree": 3, "disagree": 0}, "on_each_pair's_order": {"agree": 3, "disagree": 0}, "mean_difference": 0.147, "mean_absolute_difference_as_percent_of_the_mean_size": 2.0, "mean_absolute_difference_in_changes_between_members_as_percent_of_their_mean_size": 2.7}, "B2GP-PLYP-D3(BJ) against ωB97M-V": {"on_each_member's_sign": {"agree": 3, "disagree": 0}, "on_each_pair's_order": {"agree": 3, "disagree": 0}, "mean_difference": -0.0333, "mean_absolute_difference_as_percent_of_the_mean_size": 0.5, "mean_absolute_difference_in_changes_between_members_as_percent_of_their_mean_size": 1.9}, "CCSD(T) against ωB97M-V": {"on_each_member's_sign": {"agree": 3, "disagree": 0}, "on_each_pair's_order": {"agree": 3, "disagree": 0}, "mean_difference": 0.01, "mean_absolute_difference_as_percent_of_the_mean_size": 0.1, "mean_absolute_difference_in_changes_between_members_as_percent_of_their_mean_size": 0.8}}}, {"quantity": "the threshold at 0 K of dissociative attachment, with the electron on what remains, in eV", "methods_and_checks": ["A threshold is the least energy that an electron has to bring for the parts at rest, with no barrier or resonance calculated, and a negative one means that the step gives out energy. Single points in PySCF, in a triple-zeta basis with diffuse functions (quadruple zeta for CCSD(T)), on ωB97X-D3(BJ) structures, with a shared spin–orbit shift and, unless the value is vertical, zero-point energy. A member may never have been made. Each ion has the lowest form that any start reached. Other isomers weren't searched for, and may lie lower. Thresholds of attachment aren't checked against measurements."], "members": [{"member": "e⁻ + InH2(OH2) → InH2⁻ + H2O (X = H)", "ωB97M-V": -1.01, "PBE0-D3(BJ)": -0.98, "r²SCAN-D4": -0.92, "B2GP-PLYP-D3(BJ)": -0.99, "CCSD(T)": -1.07}, {"member": "e⁻ + InMe2(OH2) → InMe2⁻ + H2O (X = Me)", "ωB97M-V": -0.93, "PBE0-D3(BJ)": -0.89, "r²SCAN-D4": -0.84, "B2GP-PLYP-D3(BJ)": -0.96, "CCSD(T)": -1.03}, {"member": "e⁻ + InCl2(OH2) → InCl2⁻ + H2O (X = Cl)", "ωB97M-V": -2.67, "PBE0-D3(BJ)": -2.62, "r²SCAN-D4": -2.54, "B2GP-PLYP-D3(BJ)": -2.76, "CCSD(T)": -2.75}], "agreement": {"margin": 0.05, "all methods": {"on_each_member's_sign": {"agree": 3, "disagree": 0}, "on_each_pair's_order": {"agree": 2, "disagree": 0, "too_close_to_tell": 1}}, "PBE0-D3(BJ) against ωB97M-V": {"on_each_member's_sign": {"agree": 3, "disagree": 0}, "on_each_pair's_order": {"agree": 3, "disagree": 0}, "mean_difference": 0.04, "mean_absolute_difference_as_percent_of_the_mean_size": 2.6, "mean_absolute_difference_in_changes_between_members_as_percent_of_their_mean_size": 1.1}, "r²SCAN-D4 against ωB97M-V": {"on_each_member's_sign": {"agree": 3, "disagree": 0}, "on_each_pair's_order": {"agree": 3, "disagree": 0}, "mean_difference": 0.103, "mean_absolute_difference_as_percent_of_the_mean_size": 6.7, "mean_absolute_difference_in_changes_between_members_as_percent_of_their_mean_size": 2.3}, "B2GP-PLYP-D3(BJ) against ωB97M-V": {"on_each_member's_sign": {"agree": 3, "disagree": 0}, "on_each_pair's_order": {"agree": 2, "disagree": 0, "too_close_to_tell": 1}, "mean_difference": -0.0333, "mean_absolute_difference_as_percent_of_the_mean_size": 3.0, "mean_absolute_difference_in_changes_between_members_as_percent_of_their_mean_size": 6.3}, "CCSD(T) against ωB97M-V": {"on_each_member's_sign": {"agree": 3, "disagree": 0}, "on_each_pair's_order": {"agree": 2, "disagree": 0, "too_close_to_tell": 1}, "mean_difference": -0.08, "mean_absolute_difference_as_percent_of_the_mean_size": 5.2, "mean_absolute_difference_in_changes_between_members_as_percent_of_their_mean_size": 2.3}}}]}